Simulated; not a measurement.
{"formula": "Hf5Zr5Ga6", "space_group": "Amm2", "property": "electric field gradients and quadrupole couplings", "method": {"name": "r²SCAN", "program": "dft", "known_error": "In our tests on 74 crystals, none a known magnet or with a U, 83 quadrupole couplings lay typically 10% from the measured ones, but small ones can be far off, and in four salts with nearly degenerate d orbitals Fe's Mössbauer splittings were mostly 1.6 to 3 times too large."}, "notes": ["The gradients are for atoms at rest. Vzz is the tensor's principal value of largest size. A coupling is the size of eQVzz/h, for the isotope's tabulated quadrupole moment Q (Stone, IAEA, INDC(NDS)-0833, 2021). A site's number counts its element's sites in the structure's order.", "Spin–orbit coupling is left out, which can move the gradients at and beside Hf. In our tests it moved some heavy elements' by next to nothing, and Bi's in Bi₂Se₃ by over half.", "The gradients are those of the magnetic state, whose order, uneven filling of the orbitals or slight distortion can give a site a gradient or an asymmetry that the structure's symmetry forbids. Where it makes a site's atoms differ, the largest is given. An NQR line leaves out the hyperfine field of that order, which would split it."], "caution": "The crystal's structure or ground state is in some doubt; see the notes after the results.", "values": {"sites": {"Hf1": {"Vzz_1e21_V_per_m2": -15.9, "asymmetry": 0.06, "isotope": "177Hf", "quadrupole_coupling_size_MHz": 1294, "highest_NQR_line_MHz": 277}, "Hf2": {"Vzz_1e21_V_per_m2": -2.19, "asymmetry": 0.36, "isotope": "177Hf", "quadrupole_coupling_size_MHz": 178, "highest_NQR_line_MHz": 37.7}, "Zr1": {"Vzz_1e21_V_per_m2": -6.93, "asymmetry": 0.05, "isotope": "91Zr", "quadrupole_coupling_size_MHz": 29.5, "highest_NQR_line_MHz": 8.84}, "Zr2": {"Vzz_1e21_V_per_m2": -6.86, "asymmetry": 0.12, "isotope": "91Zr", "quadrupole_coupling_size_MHz": 29.2, "highest_NQR_line_MHz": 8.73}, "Zr3": {"Vzz_1e21_V_per_m2": -6.87, "asymmetry": 0.1, "isotope": "91Zr", "quadrupole_coupling_size_MHz": 29.3, "highest_NQR_line_MHz": 8.76}, "Ga1": {"Vzz_1e21_V_per_m2": 5.51, "asymmetry": 0.09, "Vzz_axis": "along a", "isotope": "69Ga", "quadrupole_coupling_size_MHz": 22.8, "highest_NQR_line_MHz": 11.4}, "Ga2": {"Vzz_1e21_V_per_m2": 5.83, "asymmetry": 0.05, "Vzz_axis": "along a", "isotope": "69Ga", "quadrupole_coupling_size_MHz": 24.1, "highest_NQR_line_MHz": 12.1}, "Ga3": {"Vzz_1e21_V_per_m2": 5.44, "asymmetry": 0.06, "Vzz_axis": "along a", "isotope": "69Ga", "quadrupole_coupling_size_MHz": 22.5, "highest_NQR_line_MHz": 11.2}, "Ga4": {"Vzz_1e21_V_per_m2": 5.56, "asymmetry": 0.02, "Vzz_axis": "along a", "isotope": "69Ga", "quadrupole_coupling_size_MHz": 23.0, "highest_NQR_line_MHz": 11.5}}}, "structure": {"cell": {"a": 5.729, "b": 13.869, "c": 8.043}, "sites": [["Hf", "2a", 0, 0, 0], ["Hf", "8f", 0.2499, 0.167, 0.2535], ["Zr", "2b", 0.5, 0, 0.5075], ["Zr", "4d", 0, 0.1213, 0.6322], ["Zr", "4e", 0.5, 0.1212, 0.8751], ["Ga", "2a", 0, 0, 0.3596], ["Ga", "2b", 0.5, 0, 0.1468], ["Ga", "4d", 0, 0.196, 0.9506], ["Ga", "4e", 0.5, 0.1967, 0.5566]], "relaxed_in": "r²SCAN", "starting_structure": "a calculated one from the Materials Project"}, "ground_state": {"method": "r²SCAN", "program": "dft", "energy_above_hull_meV_per_atom": 0, "magnetic_order": "ferromagnetic", "kind_of_order_is_decided_in_this_method": false}, "notes_on_the_results": {"notes": ["By Löwdin's projections, Ga1's p orbital along the axis of Vzz holds 0.84 electrons, and the two across it 0.94 each on average; Ga2's p orbital along the axis of Vzz holds 0.85 electrons, and the two across it 0.93 each on average; Ga4's p orbital along the axis of Vzz holds 0.84 electrons, and the two across it 0.93 each on average. These counts move charge from anions to cations, so they compare only between sites with like neighbours, and to about 0.03 electron. In our tests an imbalance of under 0.2 electron followed the gradient poorly.", "At Hf1, Hf2, Zr1, Zr2 and Zr3, a coarser mesh of k-points may change the gradient by up to a quarter, or by 0.04 × 10²¹ V/m² where it is small.", "The remaining notes are on the crystal's structure and ground state.", "The magnetic order is undecided, since a rougher run with opposed spins, which are slight within the atomic spheres, ended near or below parallel spins and wasn't followed up. DFT often gives a metal weak moments that the real one lacks, so this one's may not be real."]}, "run_times": {"this_property": ["r²SCAN single point with electric field gradients, 2 runs (16 atoms, spin-polarised): 99 s (288 k-points) and 3.5 min (576 k-points) on 16 vCPUs (AMD EPYC).", "r²SCAN single point (16 atoms, 288 k-points, spin-polarised): 2.3 min on 16 vCPUs (AMD EPYC).", "Together these used 2.0 vCPU-hours."]}}